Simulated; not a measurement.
{"formula": "GaAl3P4", "space_group": "P-43m", "property": "a dopant's or impurity's charge states, levels and formation energy", "of": {"defect": "Au on Ga's site"}, "series": ["Guests on Ga's site in GaAl3P4 (P-43m)", "Au on Ga's site in different crystals"], "results": {"r²SCAN": {"method": {"name": "r²SCAN supercell at one k-point, searched from several starting structures in PBEsol, corrected for its size, and set against HSE06's band edges, with the energies of the states that are stable or nearly so from a larger supercell of 96 atoms", "program": "VASP 6.6.1 for the supercells and the alignment of the band edges, and our DFT code for the host's permittivities, gap in HSE06 and competing phases, with our own scripts for the search, the relaxations and the size correction", "known_error": "As it's run here, against 33 measured levels of 4d and 5d metals on a site (21 in Si or Ge), this method was 0.18 eV off on average, or 14% of the gap (35% at worst), and mostly too high, where guessing mid-gap is 26% off. Any that it didn't find in the gap (5) count as at its edge. That passed our mark. The tests of the method as it's run here weren't blind: the calculation, and our rules for which values count, were refined after results on those cases had been seen, though nothing was fitted to them. Formation energies were checked only for 8 interstitial 3d metals in Si, and were 0.43 eV (16%) from measured ones on average, and mostly too low.", "formation_energies": "They are VASP's, all raised by 0.03 eV, which is our DFT code's difference from it on single points at a charge of −1, each with its own elements. That is because VASP's PAW files here are lighter."}, "values": {"host_band_gap_in_HSE06_eV": 2.31, "stable_charges": [1, 0, -1, -2], "transition_levels": [{"charges": "+1/0", "above_valence_band_eV": 0.31, "below_conduction_band_eV": 2.0}, {"charges": "0/-1", "above_valence_band_eV": 1.0, "below_conduction_band_eV": 1.3}, {"charges": "-1/-2", "above_valence_band_eV": 1.45, "below_conduction_band_eV": 0.86}], "formation_energy_with_fermi_level_at_valence_band_top_eV": {"+2": 2.05, "+1": 1.7, "0": 2.01, "-1": 3.02, "-2": 4.47}, "formation_energy_with_fermi_level_in_mid_gap_eV": 1.86, "growth_for_these_energies": {"favours_the_defect": "most", "chemical_potentials_from_elements_at_0_K_eV": {"Au": 0.0, "Ga": -0.74}, "in_equilibrium_with": ["solid AuP from Alexandria", "solid GaP from the Materials Project"]}, "unpaired_electrons": {"+1": null, "0": null, "-1": 1, "-2": 0}, "capture_of_a_carrier": {"charge_before": 0, "captures": "electron", "zero_phonon_line_eV": 1.3, "relaxation_energy_eV": 0.17, "mean_phonon_energy_meV": 40, "huang_rhys_factor": 4.2, "classical_barrier_to_nonradiative_capture_eV": 1.94, "emission_peak_if_radiative_eV": 1.13, "emission_width_at_300_K_eV": 0.24}}, "bader_charges": {"method": "Bader's partition of r²SCAN's density in our DFT code, on VASP's structures and spins, in units of e. They are usually much smaller than formal charges.", "by_the_cell's_charge": {"+1": {"guest": -0.09, "atom_that_it_replaces": 0.93, "nearest_neighbours": [{"element": "P", "count": 4, "mean_charge": -1.53, "in_the_perfect_crystal": -1.89}]}, "0": {"guest": -0.13, "atom_that_it_replaces": 0.93, "nearest_neighbours": [{"element": "P", "count": 4, "mean_charge": -1.65, "in_the_perfect_crystal": -1.89}]}, "−1": {"guest": -0.18, "atom_that_it_replaces": 0.93, "nearest_neighbours": [{"element": "P", "count": 4, "mean_charge": -1.78, "in_the_perfect_crystal": -1.89}]}, "−2": {"guest": -0.25, "atom_that_it_replaces": 0.93, "nearest_neighbours": [{"element": "P", "count": 4, "mean_charge": -1.9, "in_the_perfect_crystal": -1.89}]}}}, "second_code": {"method": "Our DFT code repeated the stable states in r²SCAN as single points on VASP's structures and spins, with its own PAW files and its own energies of the elements. It then searched each for a lower electronic state, with the spin free and the atoms held. The structures, the band edges, any change in a larger supercell and any hydrogen-like estimate are taken from the first calculation, so those aren't checked.", "levels_above_valence_band": {"(+1/0)": {"VASP_eV": 0.31, "dft_eV": 0.31, "difference_as_percent_of_the_gap": 0.0}, "(0/−1)": {"VASP_eV": 1.0, "dft_eV": 1.0, "difference_as_percent_of_the_gap": -0.2}, "(−1/−2)": {"VASP_eV": 1.45, "dft_eV": 1.44, "difference_as_percent_of_the_gap": -0.4}}, "formation_energy_from_the_elements_in_mid_gap": {"VASP_eV": 2.57, "dft_eV": 2.6, "difference_as_percent": 1.0}, "search_by_charge": {"+1": "It found no state more than 0.05 eV lower.", "0": "It found no state more than 0.05 eV lower.", "−1": "It found no state more than 0.05 eV lower.", "−2": "It found no state more than 0.05 eV lower."}}, "g0w0": {"method": "Our DFT code ran G₀W₀ from r²SCAN, without spin–orbit coupling, on the host's own cell, with a k-mesh of 3×3×3, and on the defect's closed shells, with the supercell's 48 sites and one k-point. A closed shell's quasiparticle gives the level with the atoms held, and our own code corrects that for the cell's size, taking its charge as a point. VASP's energy of the relaxation that follows is added where an electron leaves, and subtracted where one arrives. A level that takes several electrons at once is the mean of its steps. These levels weren't converged in the cell's size or checked against measurements, and a d or f level can depend strongly on the functional from which G₀W₀ starts.", "host's_gap_eV": 2.62, "levels": {"(−1/−2)": {"r²SCAN's_level_as_percent_of_HSE06's_gap": 63, "G₀W₀'s_level_above_its_valence_band_eV": 1.51, "as_percent_of_its_gap": 58, "steps": [{"from_charge": -2, "to_charge": -1, "G₀W₀'s_level_with_the_atoms_held_eV": 1.33, "r²SCAN's_relaxation_energy_eV": 0.18}]}}}}, "HSE06": {"method": {"name": "HSE06 supercell at one k-point, with the atoms relaxed from where r²SCAN left them after a search in PBEsol, and corrected for its size, with r²SCAN's changes of energy in a larger supercell of 96 atoms", "program": "Our DFT code, after the semilocal runs in VASP 6.6.1, with our own scripts for the search, the relaxations and the size correction", "known_error": "As it's run here, against 33 measured levels of 4d and 5d metals on a site (21 in Si or Ge), this method was 0.12 eV off on average, or 10% of the gap (32% at worst), and mostly too high, where guessing mid-gap is 26% off. Any that it didn't find in the gap (6) count as at its edge. That passed our mark. The tests of the method as it's run here weren't blind: the calculation, and our rules for which values count, were refined after results on those cases had been seen, though nothing was fitted to them."}, "values": {"host_band_gap_eV": 2.31, "stable_charges": [1, 0, -1, -2], "transition_levels": [{"charges": "+1/0", "above_valence_band_eV": 0.2, "below_conduction_band_eV": 2.11}, {"charges": "0/-1", "above_valence_band_eV": 0.9, "below_conduction_band_eV": 1.41}, {"charges": "-1/-2", "above_valence_band_eV": 1.34, "below_conduction_band_eV": 0.96}], "capture_of_a_carrier": {"charge_before": -2, "captures": "hole", "zero_phonon_line_eV": 1.34, "relaxation_energy_eV": 0.19, "mean_phonon_energy_meV": 38, "huang_rhys_factor": 5.1, "classical_barrier_to_nonradiative_capture_eV": 1.71, "emission_peak_if_radiative_eV": 1.15, "emission_width_at_300_K_eV": 0.26}}}, "DD-RSH-CAM": {"method": {"name": "DD-RSH-CAM supercell at one k-point, with the atoms relaxed from where r²SCAN left them after a search in PBEsol, and corrected for its size, with r²SCAN's changes of energy in a larger supercell of 96 atoms", "program": "Our DFT code, after the semilocal runs in VASP 6.6.1, with our own scripts for the search, the relaxations and the size correction", "known_error": "As it's run here, against 31 measured levels of 4d and 5d metals on a site (21 in Si or Ge), this method was 0.17 eV off on average, or 13% of the gap (32% at worst), and mostly too high, where guessing mid-gap is 25% off. Any that it didn't find in the gap (6) count as at its edge. That passed our mark. It gave no value for 2 more. The tests of the method as it's run here weren't blind: the calculation, and our rules for which values count, were refined after results on those cases had been seen, though nothing was fitted to them."}, "values": {"host_band_gap_eV": 2.46, "stable_charges": [1, 0, -1, -2], "transition_levels": [{"charges": "+1/0", "above_valence_band_eV": 0.32, "below_conduction_band_eV": 2.14}, {"charges": "0/-1", "above_valence_band_eV": 1.01, "below_conduction_band_eV": 1.46}, {"charges": "-1/-2", "above_valence_band_eV": 1.43, "below_conduction_band_eV": 1.04}], "capture_of_a_carrier": {"charge_before": -2, "captures": "hole", "zero_phonon_line_eV": 1.43, "relaxation_energy_eV": 0.2, "mean_phonon_energy_meV": 39, "huang_rhys_factor": 5.1, "classical_barrier_to_nonradiative_capture_eV": 1.86, "emission_peak_if_radiative_eV": 1.22, "emission_width_at_300_K_eV": 0.26}}}}, "agreement": "The functionals r²SCAN, HSE06 and DD-RSH-CAM agree that this defect can turn positive (a donor level) or negative (an acceptor level), and that it is stable at a charge of +1, 0, −1 and −2. A level counts here however deep it is, and needn't dope the crystal. Of the levels that can be compared, (−1/−2) differs most: r²SCAN, HSE06 and DD-RSH-CAM put it 63%, 58% and 58% of the way up their gaps, and differ by 5% of the gap. These results aren't independent: the hybrids start from r²SCAN's structures and spins, or from each other's, and try no other charge, and r²SCAN takes HSE06's band edges.", "formation_energy_from_the_elements_in_mid_gap": {"about": "The guest comes from its element at 0 K, and any atom that it replaces returns to its own, so no compound limits their chemical potentials. The Fermi level is in the middle of HSE06's gap, and each method has its own lowest charge there. The elements have r²SCAN's structures and magnetic orders in each method, but for weak moments and moves worth under 0.05 eV, and any change that r²SCAN found in a larger supercell is added in each. Unless it's noted otherwise, the r²SCAN and rev-vdW-DF2 values are VASP's, shifted by our DFT code's difference from it on single points in r²SCAN. The HSE06 value comes from the same code and supercells as its levels, with no dispersion forces. The rev-vdW-DF2 value comes from single points in VASP on r²SCAN's structures and spins, at each charge within 0.5 eV of the lowest in r²SCAN. HSE06's and rev-vdW-DF2's formation energies haven't been checked against measurements.", "r²SCAN": {"program": "VASP, shifted towards our DFT code", "charge": -1, "energy_eV": 2.6}, "HSE06": {"program": "our DFT code", "charge": -1, "energy_eV": 2.68, "by_charge_with_fermi_level_at_valence_band_top_eV": {"+1": 2.73, "0": 2.93, "−1": 3.83, "−2": 5.17}}, "rev-vdW-DF2": {"program": "VASP, shifted towards our DFT code", "charge": -1, "energy_eV": 2.41}, "agreement": {"on_the_sign": "they agree", "spread_eV": 0.27, "spread_as_percent_of_the_mean_size": 11}}, "explaining_quantities": {"about": "These are for the first supercell, and the charges that came out stable, except those whose energy is only an estimate. Each functional relaxes from the last one's structure, and stops once it's predicted to gain under 8 meV more (16 in r²SCAN, after its first step), so distances may be a few hundredths of an Å off its own minimum, or still the last one's. One k-point can split bonds that should be equal, by as much as 6% for a soft centre in a narrow gap, and so a splitting of that size doesn't show a real distortion. A guest's move off its site may be false too. Orbitals are Kohn–Sham ones at the supercell's one k-point, which misses the band edges, and count from that functional's own valence-band top with no correction for the cell's charge, so they aren't transition levels. The nearest atoms needn't all be bonded.", "host_band_edges_on_r²SCAN's_structure_with_the_mean_potentials_aligned": {"r²SCAN": {"valence_band_top_eV": 0.0, "conduction_band_bottom_eV": 1.94}, "HSE06": {"valence_band_top_eV": -0.29, "conduction_band_bottom_eV": 2.02}}, "host_static_permittivity_in_r²SCAN_principal_values": [10.0, 10.0, 10.0], "r²SCAN": {"moments_and_shares": "within VASP's atomic spheres", "nearest_atoms_of_the_replaced_atom_Å": {"P": [2.37, 2.37, 2.37, 2.37]}, "by_charge": {"+1": {"is_settled": false, "nearest_atoms_Å": {"P": [2.45, 2.45, 2.45, 2.45]}, "guest_off_its_site_Å": 0.01, "largest_move_of_a_host_atom_Å": 0.08, "the_cell's_moment_μB": 3, "moment_on_the_guest_μB": 0.45, "highest_filled_orbital": {"eV": -0.27, "percent_on_the_guest": 22}, "lowest_empty_orbital": {"eV": 0.18, "percent_on_the_guest": 32}}, "0": {"is_settled": false, "nearest_atoms_Å": {"P": [2.41, 2.42, 2.48, 2.48]}, "guest_off_its_site_Å": 0.13, "largest_move_of_a_host_atom_Å": 0.14, "the_cell's_moment_μB": 2, "moment_on_the_guest_μB": 0.34, "highest_filled_orbital": {"eV": 0.08, "percent_on_the_guest": 31}, "lowest_empty_orbital": {"eV": 0.53, "percent_on_the_guest": 34}}, "-1": {"nearest_atoms_Å": {"P": [2.44, 2.44, 2.45, 2.45]}, "guest_off_its_site_Å": 0.01, "largest_move_of_a_host_atom_Å": 0.11, "the_cell's_moment_μB": 1, "moment_on_the_guest_μB": 0.19, "highest_filled_orbital": {"eV": 0.42, "percent_on_the_guest": 36}, "lowest_empty_orbital": {"eV": 0.77, "percent_on_the_guest": 38}}, "-2": {"nearest_atoms_Å": {"P": [2.44, 2.44, 2.45, 2.45]}, "guest_off_its_site_Å": 0.01, "largest_move_of_a_host_atom_Å": 0.08, "the_cell's_moment_μB": 0, "highest_filled_orbital": {"eV": 0.7, "percent_on_the_guest": 41}, "lowest_empty_orbital": {"eV": 2.48, "percent_on_the_guest": 2}}}}, "HSE06": {"moments_and_shares": "Hirshfeld's and Voronoi's, in our DFT code", "nearest_atoms_of_the_replaced_atom_Å": {"P": [2.37, 2.37, 2.37, 2.37]}, "by_charge": {"+1": {"no_atom_moved_in_this_functional": true, "nearest_atoms_Å": {"P": [2.45, 2.45, 2.45, 2.45]}, "guest_off_its_site_Å": 0.01, "largest_move_of_a_host_atom_Å": 0.08, "the_cell's_moment_μB": 3, "moment_on_the_guest_μB": 0.62, "highest_filled_orbital": {"eV": -0.34, "percent_on_the_guest": 12}, "lowest_empty_orbital": {"eV": 0.56, "percent_on_the_guest": 19}}, "0": {"nearest_atoms_Å": {"P": [2.4, 2.41, 2.48, 2.48]}, "guest_off_its_site_Å": 0.14, "largest_move_of_a_host_atom_Å": 0.14, "the_cell's_moment_μB": 2, "moment_on_the_guest_μB": 0.45, "highest_filled_orbital": {"eV": 0.02, "percent_on_the_guest": 17}, "lowest_empty_orbital": {"eV": 0.92, "percent_on_the_guest": 21}}, "-1": {"no_atom_moved_in_this_functional": true, "nearest_atoms_Å": {"P": [2.44, 2.44, 2.45, 2.45]}, "guest_off_its_site_Å": 0.01, "largest_move_of_a_host_atom_Å": 0.11, "the_cell's_moment_μB": 1, "moment_on_the_guest_μB": 0.26, "highest_filled_orbital": {"eV": 0.38, "percent_on_the_guest": 20}, "lowest_empty_orbital": {"eV": 1.16, "percent_on_the_guest": 24}}, "-2": {"no_atom_moved_in_this_functional": true, "nearest_atoms_Å": {"P": [2.44, 2.44, 2.45, 2.45]}, "guest_off_its_site_Å": 0.01, "largest_move_of_a_host_atom_Å": 0.08, "the_cell's_moment_μB": 0, "highest_filled_orbital": {"eV": 0.64, "percent_on_the_guest": 23}, "lowest_empty_orbital": {"eV": 2.88, "percent_on_the_guest": 1}}}}, "DD-RSH-CAM": {"moments_and_shares": "Hirshfeld's and Voronoi's, in our DFT code", "nearest_atoms_of_the_replaced_atom_Å": {"P": [2.38, 2.38, 2.38, 2.38]}, "by_charge": {"+1": {"no_atom_moved_in_this_functional": true, "nearest_atoms_Å": {"P": [2.46, 2.46, 2.46, 2.46]}, "guest_off_its_site_Å": 0.01, "largest_move_of_a_host_atom_Å": 0.08, "the_cell's_moment_μB": 3, "moment_on_the_guest_μB": 0.58, "highest_filled_orbital": {"eV": -0.35, "percent_on_the_guest": 11}, "lowest_empty_orbital": {"eV": 0.79, "percent_on_the_guest": 18}}, "0": {"nearest_atoms_Å": {"P": [2.41, 2.41, 2.48, 2.49]}, "guest_off_its_site_Å": 0.14, "largest_move_of_a_host_atom_Å": 0.14, "the_cell's_moment_μB": 2, "moment_on_the_guest_μB": 0.42, "highest_filled_orbital": {"eV": 0.04, "percent_on_the_guest": 16}, "lowest_empty_orbital": {"eV": 1.13, "percent_on_the_guest": 19}}, "-1": {"nearest_atoms_Å": {"P": [2.44, 2.44, 2.45, 2.45]}, "guest_off_its_site_Å": 0.02, "largest_move_of_a_host_atom_Å": 0.1, "the_cell's_moment_μB": 1, "moment_on_the_guest_μB": 0.24, "highest_filled_orbital": {"eV": 0.37, "percent_on_the_guest": 18}, "lowest_empty_orbital": {"eV": 1.36, "percent_on_the_guest": 22}}, "-2": {"nearest_atoms_Å": {"P": [2.44, 2.44, 2.45, 2.45]}, "guest_off_its_site_Å": 0.01, "largest_move_of_a_host_atom_Å": 0.07, "the_cell's_moment_μB": 0, "highest_filled_orbital": {"eV": 0.61, "percent_on_the_guest": 21}, "lowest_empty_orbital": {"eV": 3.06, "percent_on_the_guest": 1}}}}}, "structure": {"host": {"relaxed_in": "r²SCAN", "relaxed_by": "our DFT code", "cell": {"a": 5.473}, "sites": [["Ga", "1a", 0, 0, 0], ["Al", "3c", 0, 0.5, 0.5], ["P", "4e", 0.2502, 0.2502, 0.2502]], "starting_structure": "an ordered model of a disordered alloy, made by putting other elements into a structure from the Materials Project or the Crystallography Open Database and relaxing it with the learned potential PET-OMat"}, "defect_in_r²SCAN": {"supercell_vectors_Å": [[-5.473, -5.473, 5.473], [-5.473, 5.473, 5.473], [-5.473, 0.0, -10.945]], "the_16_nearest_atoms_from_the_guest_by_charge_Å": {"+1, not settled": [["P", 1.42, 1.41, 1.41], ["P", -1.41, 1.41, -1.42], ["P", 1.41, -1.41, -1.42], ["P", -1.42, -1.42, 1.41], ["Al", 0.03, -2.75, 2.75], ["Al", -2.75, -2.75, -0.03], ["Al", 2.75, -2.75, 0.03], ["Al", -2.75, 0.02, 2.75], ["Al", -0.03, -2.75, -2.76], ["Al", -0.02, 2.76, 2.75], ["Al", 2.76, -0.03, 2.75], ["Al", 2.76, 0.02, -2.76], ["Al", -2.76, 2.76, 0.02], ["Al", 0.02, 2.76, -2.76], ["Al", -2.76, -0.03, -2.76], ["Al", 2.76, 2.76, -0.03]], "0, not settled": [["P", 1.49, -1.25, -1.43], ["P", -1.48, -1.24, 1.45], ["P", -1.42, 1.51, -1.35], ["P", 1.41, 1.51, 1.38], ["Al", 0.0, -2.58, -2.71], ["Al", 0.0, -2.58, 2.73], ["Al", 2.77, -2.61, 0.0], ["Al", -2.77, -2.6, 0.03], ["Al", -2.76, 0.11, -2.72], ["Al", 2.75, 0.11, 2.74], ["Al", 0.0, 2.85, -2.71], ["Al", 2.79, 0.14, -2.77], ["Al", -0.01, 2.85, 2.73], ["Al", -2.8, 0.14, 2.79], ["Al", 2.75, 2.87, -0.01], ["Al", -2.76, 2.87, 0.03]], "-1": [["P", 1.44, -1.34, -1.44], ["P", -1.44, -1.33, 1.44], ["P", -1.44, 1.36, -1.44], ["P", 1.43, 1.36, 1.45], ["Al", 2.73, -2.69, -0.02], ["Al", -2.73, -2.69, 0.02], ["Al", 0.02, -2.69, -2.73], ["Al", 2.72, 2.71, 0.02], ["Al", -0.03, -2.69, 2.73], ["Al", -2.73, 2.71, -0.02], ["Al", -0.02, 2.71, -2.73], ["Al", 0.02, 2.71, 2.73], ["Al", -2.77, 0.02, -2.78], ["Al", 2.77, 0.02, 2.78], ["Al", 2.79, 0.0, -2.77], ["Al", -2.79, 0.0, 2.77]], "-2": [["P", 1.4, -1.41, -1.41], ["P", -1.41, -1.41, 1.41], ["P", 1.41, 1.42, 1.42], ["P", -1.41, 1.43, -1.41], ["Al", 2.72, -0.04, -2.72], ["Al", -2.72, 0.05, -2.72], ["Al", -2.73, -0.04, 2.72], ["Al", 2.72, 0.05, 2.73], ["Al", 2.72, 2.74, 0.04], ["Al", 2.73, -2.73, -0.04], ["Al", -2.72, 2.74, -0.03], ["Al", -2.73, -2.73, 0.05], ["Al", -0.03, 2.74, -2.73], ["Al", 0.03, 2.74, 2.73], ["Al", 0.05, -2.74, -2.74], ["Al", -0.05, -2.74, 2.74]]}}}, "notes": {"on all the methods": ["Charges from +4 to −2 were calculated, in a supercell of 48 atoms whose images lie 9.5 Å apart. There, at one mean-value k-point, away from Γ, VASP relaxed 52 defect structures with PBEsol, and then, with r²SCAN, the best at each charge that the defect held. A relaxation stops, often at its first step in the second functional, once it is predicted to gain under 4 meV more in the first or 8 meV in the second (16 after its first step), and that gain is counted. One that runs out of steps may have up to 50 meV left. The size correction (after Kumagai and Oba) uses a static permittivity of 10.0. Of the structures in PBEsol, 28 began from random distortions, at charges of +2, +1, 0, −1 and −2. Where PBEsol left other forms near the best there, the lowest few were relaxed in r²SCAN too. That stage found no clearly lower state that is counted.", "An electron that might trap itself beside it wasn't sought.", "Only the nearest neighbours are listed, so longer bonds may be left out.", "Every value leaves out spin–orbit coupling, which in r²SCAN narrows the host's gap by 0.02 eV (1%). It is strong in the 5d shell of Au, so any level or spin that involves that shell is less sure.", "The host was relaxed with its symmetry kept. On a coarser k-mesh that both codes took, VASP's gap with the supercell's PAW files differs from our DFT code's in HSE06 by +0.003 eV (+0.1%), and in DD-RSH-CAM by +0.009 eV (+0.4%).", "DD-RSH-CAM's share of exact exchange comes from the electronic permittivity in r²SCAN, and wasn't made self-consistent. Fitted to the screening in the random-phase approximation on r²SCAN's bands, its inverse range is 1.24 Å⁻¹.", "The search can still miss a lower structure. In 91 settled defects of a random sample, twelve further random starting structures at each charge that they held lowered the least energy at some Fermi level by over 0.1 eV in 11, in r²SCAN's first supercell. The median of those falls was 0.4 eV (17% of the gap), and the largest 1.9 eV. Counting unstable charges too, 27 of 424 states fell by over 0.1 eV. This record's values include no such further random structures.", "To scale any error here, 0.1 eV is 4.3% of this crystal's gap in HSE06. The tests and other runs of ours that the methods' notes cite mostly used earlier builds of the programs."], "on r²SCAN": ["Aligned by the mean electrostatic potential, HSE06's valence-band top lies 0.29 eV below r²SCAN's, and its conduction-band bottom 0.08 eV above r²SCAN's, whose gap is 1.94 eV with the supercell's settings. Unless it is said below, a deep level stays put while those edges move, so its depth changes by that edge's shift.", "With r²SCAN, VASP also relaxed the states that are stable or nearly so in a larger supercell, of 96 atoms whose images lie 13.4 Å apart, and corrected them likewise. That changed their energies by −0.19 eV at +1, −0.13 eV at 0, −0.02 eV at −1 and −0.02 eV at −2. The results include those changes, while the structures and the relaxation that follows a capture are the first cell's. Any other charge takes the change of the nearest one that was repeated. Counting from the valence-band top, the first cell alone gave (+1/0) at 0.25 eV; (0/−1) at 0.90 eV; (−1/−2) at 1.45 eV. A still larger cell might move (0/−1) by up to as much again, either way.", "At a charge of 0, with two unpaired electrons and 63% of the atoms' spin on one Au and two P, it has 4 P at 2.41 to 2.48 Å, where Ga had 4 P at 2.37 Å. At a charge of −1, with one unpaired electron and 35% of the atoms' spin on one Au, it has 4 P at 2.44 Å, where Ga had 4 P at 2.37 Å. At a charge of +1, with three unpaired electrons and 76% of the atoms' spin on one Au and four P, it has 4 P at 2.45 Å, where Ga had 4 P at 2.37 Å. At a charge of −2, it has 4 P at 2.45 Å, where Ga had 4 P at 2.37 Å.", "These energies put the crystal 3 meV per atom above its competing phases of other formulas, which is within the functional's error, so it is taken as level with them, which narrows the chemical potentials' range or fixes them.", "At a charge of 0 the defect can capture an electron from the conduction-band bottom, which frees 1.30 eV. The atoms then move, by 2.1 amu^½ Å in mass-weighted distance, and give 0.17 eV to phonons, so the emission peaks at 1.13 eV. Of that relaxation, 0.05 eV is the correction for the cell's size, mostly for the ions' polarisation beyond it. The motion and its forces are only those within the cell. By the forces that set off that motion, the phonons' mean energy is 40 meV, and so the Huang–Rhys factor is 4.2. That makes the band 0.19 eV wide at half its height in the cold, and 0.24 eV at 300 K. The two states' parabolas cross 1.9 eV up, which is the classical barrier to capture without light. Any error in HSE06's gap passes into these energies. Stiff modes rule the phonons' mean energy, so the Huang–Rhys factor is a lower bound. This isn't the light of a transition within Au's own d or f shells, which wasn't calculated. In our tests of an earlier version of this method in GaN, emission peaks were 0.15 to 0.9 eV too low, or 4 to 26% of its gap.", "Where Au has a partly filled d or f shell, its levels are less sure, since r²SCAN misplaces such a shell. The spin isn't settled, since in the first supercell, with one unpaired electron the charge of +1 lies only about 0.01 eV higher than with three; and with no unpaired electrons the charge of 0 lies only about 0.03 eV higher than with two.", "With the Fermi level at the valence-band top, the formation energy is 3.88 eV at a charge of +4 and 3.18 eV at +3. By these runs those charges are never stable, and in a larger cell the defect may not keep them.", "With the Fermi level less than 0.07 eV below the conduction-band bottom its energy is below zero, so it would form until it had pushed the Fermi level back.", "The chemical potentials rest on energies at 0 K in r²SCAN, by our DFT code, of the elements, the host and any competing phases, each relaxed within its symmetry and searched for lower magnetic states in small cells. Those phases were picked from lists of known and predicted crystals by earlier calculations and learned potentials' estimates, so one may have been missed. Unmeasured cells that seem to be only the host with a little of the guest weren't counted.", "The formation energy depends only on the difference between the two chemical potentials, and other pairs may give the same.", "The potentials depend on a compound of which our lists have no measured structure. If it isn't really so stable, the defect would usually cost less."], "on HSE06": ["Our DFT code then relaxed the perfect cell and nine of the defect's structures in HSE06, on the same lattice. The perfect cell's atoms hardly moved. The valence-band top and the gap of 2.31 eV are HSE06's by our DFT code for the crystal's own cell, whose atoms were relaxed likewise, but on a k-mesh and with its symmetry kept. That hardly changed the gap.", "At each structure's end our DFT code searched for a lower electronic state, with the net spin free. The atoms were held in that search, so it can miss a state that is lower only once they have moved. For the states that count it found none more than 0.03 eV lower.", "With r²SCAN, VASP also relaxed the states that are stable or nearly so in a larger supercell, of 96 atoms whose images lie 13.4 Å apart, and corrected them likewise. That changed their energies by −0.19 eV at +1, −0.13 eV at 0, −0.02 eV at −1 and −0.02 eV at −2. HSE06 wasn't run in that cell, and its energies at those charges are given the same changes. A still larger cell might move a level by up to as much again, either way. Any other charge takes the change of the nearest one that was repeated.", "As the Fermi level rises through the gap, the defect's charge goes from +1 to 0, then −1, then −2. (+1/0) lies 0.20 eV above the valence-band top and 2.11 eV below the conduction-band bottom. (0/−1) lies 0.90 eV above the valence-band top and 1.41 eV below the conduction-band bottom. (−1/−2) lies 1.34 eV above the valence-band top and 0.96 eV below the conduction-band bottom.", "Counting from the valence-band top, the study from r²SCAN's energies, in the same gap, has (+1/0) at 0.31 eV; (0/−1) at 1.01 eV; (−1/−2) at 1.45 eV.", "At a charge of 0, with two unpaired electrons and 54% of the atoms' spin on one Au and two P, it has 4 P at 2.40 to 2.48 Å, where Ga had 4 P at 2.37 Å. At a charge of +1, with three unpaired electrons and 68% of the atoms' spin on one Au and four P, it has 4 P at 2.45 Å, where Ga had 4 P at 2.37 Å. At a charge of −1, with one unpaired electron and 70% of the atoms' spin on one Au and four P, it has 4 P at 2.44 Å, where Ga had 4 P at 2.37 Å. At a charge of −2, it has 4 P at 2.45 Å, where Ga had 4 P at 2.37 Å.", "The defect's own relaxation in HSE06 gained 0.05 eV at +4, 0.01 eV at +3, 0.00 eV at +2, 0.00 eV at +1, 0.00 eV at 0, 0.00 eV at −1 and 0.00 eV at −2.", "At a charge of −2 the defect can capture a hole from the valence-band top, which frees 1.34 eV. The atoms then move, by 1.7 amu^½ Å in mass-weighted distance, and give 0.19 eV to phonons, so the emission peaks at 1.15 eV. Of that relaxation, 0.05 eV is the correction for the cell's size, mostly for the ions' polarisation beyond it. The motion and its forces are only those within the cell. By the forces that set off that motion, the phonons' mean energy is 38 meV, and so the Huang–Rhys factor is 5.1. That makes the band 0.20 eV wide at half its height in the cold, and 0.26 eV at 300 K. The two states' parabolas cross 1.7 eV up, which is the classical barrier to capture without light. Any error in HSE06's gap passes into these energies. Stiff modes rule the phonons' mean energy, so the Huang–Rhys factor is a lower bound. This isn't the light of a transition within Au's own d or f shells, which wasn't calculated. This hybrid's light, as it's calculated here, wasn't checked against measurement.", "Where Au has a partly filled d or f shell, its levels are less sure, since its starting structures and spins come from semilocal functionals, and a hybrid too can misplace such a shell.", "The search can miss holes that are trapped on separate anions, and the hybrid was given a further start for them only where its notes say so, on one choice of atoms. So a state with several holes may lie lower than any here, by some tenths of an eV or more, which would move or add levels on the valence band's side."], "on DD-RSH-CAM": ["Our DFT code then relaxed the perfect cell and nine of the defect's structures in DD-RSH-CAM, on the same lattice. The perfect cell's atoms moved by up to 0.01 Å, which gained 0.01 eV, and the defect's structures were given the same moves beforehand. The valence-band top and the gap of 2.46 eV are DD-RSH-CAM's by our DFT code for the crystal's own cell, whose atoms were relaxed likewise, but on a k-mesh and with its symmetry kept. That widened the gap by 0.01 eV. DD-RSH-CAM's share of exact exchange falls from 100% at short range to 13% at long range, which is the inverse of the crystal's electronic permittivity, and is half way between at 0.4 Å.", "At each structure's end our DFT code searched for a lower electronic state, with the net spin free. The atoms were held in that search, so it can miss a state that is lower only once they have moved. For the states that count it found none more than 0.03 eV lower.", "With r²SCAN, VASP also relaxed the states that are stable or nearly so in a larger supercell, of 96 atoms whose images lie 13.4 Å apart, and corrected them likewise. That changed their energies by −0.19 eV at +1, −0.13 eV at 0, −0.02 eV at −1 and −0.02 eV at −2. DD-RSH-CAM wasn't run in that cell, and its energies at those charges are given the same changes. A still larger cell might move a level by up to as much again, either way. Any other charge takes the change of the nearest one that was repeated.", "As the Fermi level rises through the gap, the defect's charge goes from +1 to 0, then −1, then −2. (+1/0) lies 0.32 eV above the valence-band top and 2.14 eV below the conduction-band bottom. (0/−1) lies 1.01 eV above the valence-band top and 1.46 eV below the conduction-band bottom. (−1/−2) lies 1.43 eV above the valence-band top and 1.04 eV below the conduction-band bottom.", "Counting from the valence-band top, the study from r²SCAN's energies, in HSE06's gap of 2.3 eV, has (+1/0) at 0.31 eV; (0/−1) at 1.01 eV; (−1/−2) at 1.45 eV. That puts (+1/0) 2.00 eV, (0/−1) 1.30 eV and (−1/−2) 0.86 eV below HSE06's conduction-band bottom.", "At a charge of 0, with two unpaired electrons and 54% of the atoms' spin on one Au and two P, it has 4 P at 2.41 to 2.49 Å, where Ga had 4 P at 2.38 Å. At a charge of +1, with three unpaired electrons and 68% of the atoms' spin on one Au and four P, it has 4 P at 2.46 Å, where Ga had 4 P at 2.38 Å. At a charge of −1, with one unpaired electron and 70% of the atoms' spin on one Au and four P, it has 4 P at 2.44 Å, where Ga had 4 P at 2.38 Å. At a charge of −2, it has 4 P at 2.45 Å, where Ga had 4 P at 2.38 Å.", "The defect's own relaxation in DD-RSH-CAM gained 0.05 eV at +4, 0.02 eV at +3, 0.00 eV at +2, 0.00 eV at +1, 0.01 eV at 0, 0.01 eV at −1 and 0.00 eV at −2.", "At a charge of −2 the defect can capture a hole from the valence-band top, which frees 1.43 eV. The atoms then move, by 1.8 amu^½ Å in mass-weighted distance, and give 0.20 eV to phonons, so the emission peaks at 1.22 eV. Of that relaxation, 0.06 eV is the correction for the cell's size, mostly for the ions' polarisation beyond it. The motion and its forces are only those within the cell. By the forces that set off that motion, the phonons' mean energy is 39 meV, and so the Huang–Rhys factor is 5.1. That makes the band 0.21 eV wide at half its height in the cold, and 0.26 eV at 300 K. The two states' parabolas cross 1.9 eV up, which is the classical barrier to capture without light. Any error in DD-RSH-CAM's gap passes into these energies. Stiff modes rule the phonons' mean energy, so the Huang–Rhys factor is a lower bound. This isn't the light of a transition within Au's own d or f shells, which wasn't calculated. This hybrid's light, as it's calculated here, wasn't checked against measurement.", "Where Au has a partly filled d or f shell, its levels are less sure, since its starting structures and spins come from semilocal functionals, and a hybrid too can misplace such a shell.", "The search can miss holes that are trapped on separate anions, and the hybrid was given a further start for them only where its notes say so, on one choice of atoms. So a state with several holes may lie lower than any here, by some tenths of an eV or more, which would move or add levels on the valence band's side."]}, "run_times": ["HSE06 single point, with a search for lower states, in our DFT code, 2 runs (48 atoms): 214 to 887 s each on 8 vCPUs (Intel Xeon).", "HSE06 relaxation, with a search for lower states, in our DFT code, 11 runs (48 atoms): 49 to 770 s each on 8 vCPUs (AMD EPYC, Intel Xeon).", "HSE06 band edges of the host in our DFT code, 2 runs (8 atoms): 7 to 10 s each on 16 vCPUs (AMD EPYC, Intel Xeon).", "HSE06 relaxation of the host's own cell in our DFT code (8 atoms): 13 s on 8 vCPUs (AMD EPYC).", "DD-RSH-CAM single point, with a search for lower states, in our DFT code, 2 runs (48 atoms): 113 to 537 s each on 8 vCPUs (AMD EPYC, Intel Xeon).", "DD-RSH-CAM relaxation, with a search for lower states, in our DFT code, 11 runs (48 atoms): 48 to 895 s each on 8 vCPUs (AMD EPYC, Intel Xeon).", "DD-RSH-CAM band edges of the host in our DFT code, 2 runs (8 atoms): 14 to 15 s each on 16 vCPUs (Intel Xeon).", "DD-RSH-CAM relaxation of the host's own cell in our DFT code (8 atoms): 17 s on 8 vCPUs (AMD EPYC).", "HSE06 single point of a reference in our DFT code, 2 runs (1 to 4 atoms): 9 to 31 s each on 8 vCPUs (AMD EPYC).", "r²SCAN single point, with a search for lower states, in our DFT code, 5 runs (48 atoms): 25 to 89 s each on 8 vCPUs (AMD EPYC, Intel Xeon).", "r²SCAN single point of a reference in our DFT code, 2 runs (1 to 4 atoms): 3 s each on 8 vCPUs (AMD EPYC).", "G₀W₀ of the host in our DFT code (8 atoms): 6 s on 16 vCPUs (AMD EPYC).", "G₀W₀ of a doped supercell in our DFT code (48 atoms): 89 s on 16 vCPUs (AMD EPYC)."]}